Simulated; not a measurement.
{"formula": "HoZn3P3", "space_group": "P6_3/mmc", "property": "effective masses", "method": {"name": "r²SCAN without spin–orbit coupling or phonons, as the bare bands' conductivity masses, averaged over each edge's carriers at 300 K", "program": "Our DFT code and BoltzTraP2 26.3.1"}, "notes": ["A carrier's mass is the harmonic mean over directions.", "The distance to the next band is the least at one k-point, among the states within 0.1 eV of the edge.", "Real 4f levels, which are left out, can lie within the gap, and then take the place of a band edge.", "Spin–orbit coupling splits a degenerate valence top, and can make the holes' density-of-states mass lighter.", "The remaining notes are on the crystal's structure and ground state.", "Ho is calculated as trivalent, with its 4f electrons held in the core, so their moment and levels are left out. Its PAW file is pslibrary's, regenerated with an added f projector that was set by agreement with VASP."], "caution": "Some of these results are doubtful; see the notes after them.", "structure": {"cell": {"a": 3.963, "c": 19.732}, "sites": [["Ho", "2a", 0, 0, 0], ["Zn", "2c", "1/3", "2/3", 0.25], ["Zn", "4f", "1/3", "2/3", 0.6286], ["P", "2d", "1/3", "2/3", 0.75], ["P", "4f", "1/3", "2/3", 0.084]], "relaxed_in": "r²SCAN", "starting_structure": "a calculated one from the Materials Project"}, "values": {"electron_mass_mₑ": 0.49, "electron_masses_by_direction_mₑ": {"in the ab plane": 0.35, "along c": 2.5}, "electron_density_of_states_mass_mₑ": 2.0, "effective_density_of_conduction_states_at_300_K_per_cm3": 7.3e+19, "conduction_bottom_at": "M", "distance_to_the_next_conduction_band_eV": 0.0, "hole_mass_mₑ": 0.43, "hole_masses_by_direction_mₑ": {"in the ab plane": 0.36, "along c": 0.76}, "hole_density_of_states_mass_mₑ": 0.72, "effective_density_of_valence_states_at_300_K_per_cm3": 1.5e+19, "valence_top_at": "Γ", "distance_to_the_next_valence_band_eV": 0.0}, "ground_state": {"method": "r²SCAN", "program": "our DFT code", "energy_above_hull_meV_per_atom": 0, "magnetic_order_without_4f_moments": "none"}, "notes_on_the_results": {"notes": ["Two bands meet at the valence top, to within 5 meV.", "The gap of these bands, 0.45 eV, is well under HSE06's, 0.79, so their edges may be other states than the real ones, or have other shapes.", "The remaining notes are on the crystal's structure and ground state.", "In r²SCAN, a gap as narrow as this crystal's is often half the real one, or less."], "on_the_method": {"known_error": "These bands' gap is far from HSE06's, which our tests don't cover, and a light band's mass can then be off by a factor of two or more."}}, "run_times": {"this_property": ["Our DFT code, r²SCAN single point with band energies, 2 runs (14 atoms, 128 k-points): 22 s (bands at 22 k-points) and 29 s (bands at 32 k-points) on 4 vCPUs (Intel Xeon).", "Our DFT code, r²SCAN single point with band energies, 4 runs (14 atoms, 128 k-points): from 10 s (bands at 144 k-points) to 19 s (bands at 320 k-points) on 16 vCPUs (Intel Xeon), summing to 58 s.", "BoltzTraP2, band interpolation and Boltzmann transport (14 atoms, 7 bands, 269 irreducible k-points): 47 s on 4 vCPUs (AMD EPYC).", "Together these used 22 vCPU-minutes."]}}